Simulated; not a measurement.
{"formula": "MgCu4Sn", "space_group": "F-43m", "property": "Seebeck coefficient against doping and temperature", "of": {"carriers": "electrons"}, "method": {"name": "Boltzmann equation at a constant relaxation time, on r²SCAN's bands with spin–orbit coupling", "program": "Our DFT code and BoltzTraP2 26.3.1", "known_error": "In our tests on six undoped semimetals at 300 K, it had the wrong sign in four, and missed the measured coefficients by 9 to 177 μV/K. In later tests with our DFT code on ScAs and WSi₂, whose bands overlap by over 1 eV, it had the right signs, and missed their small coefficients by up to 7 μV/K. Our only test on a doped crystal whose bands overlap by over 0.1 eV in r²SCAN was Cu₃SbSe₄, which is really a semiconductor, and there it missed measured coefficients by up to 340 μV/K."}, "notes": ["Each mass is that of one parabolic band with as many electrons and the same conductivity or Seebeck coefficient. Those are of the electrons alone, and count the undoped crystal's own among them.", "While one sign of carrier conducts, the coefficient depends on how the relaxation time changes with energy, and not on its length. The second set of values has scattering in proportion to the density of states, which in doped crystals missed measurements by more, nearly always falling short, and sometimes had the wrong sign. Among undoped semimetals it had the measured sign in CoSi, NbP, NbAs, TaAs and ScAs, but on r²SCAN's bands not in Fe₂VAl.", "Doping only moves the Fermi level in the static crystal's bands, which is crude at 10²¹ per cm³. Phonon drag and polarons are left out, and whether the crystal can be so doped or so heated isn't calculated."], "caution": "Some of these results are doubtful; see the notes after them.", "structure": {"cell": {"a": 6.989}, "sites": [["Mg", "4a", 0, 0, 0], ["Cu", "16e", 0.6255, 0.6255, 0.6255], ["Sn", "4c", 0.25, 0.25, 0.25]], "relaxed_in": "r²SCAN", "starting_structure": "a calculated one from the Materials Project"}, "values": {"net_doping_per_cm3": [1e+18, 1e+19, 1e+20, 1e+21], "seebeck_coefficient_microvolt_per_K": {"300 K": [6, 6, 5, 3], "600 K": [11, 11, 11, 6], "900 K": [17, 17, 16, 9]}, "seebeck_coefficient_with_scattering_by_density_of_states_microvolt_per_K": {"300 K": [-6, -6, -6, -6], "600 K": [-13, -13, -13, -13], "900 K": [-21, -21, -21, -20]}, "conductivity_over_relaxation_time_1e18_per_ohm_m_s": {"300 K": [370, 370, 370, 350], "600 K": [370, 370, 370, 350], "900 K": [380, 380, 370, 350]}, "undoped_seebeck_coefficient_microvolt_per_K": {"300 K": 6, "600 K": 11, "900 K": 17}, "undoped_seebeck_coefficient_with_scattering_by_density_of_states_microvolt_per_K": {"300 K": -6, "600 K": -13, "900 K": -21}, "undoped_conductivity_over_relaxation_time_1e18_per_ohm_m_s": {"300 K": 370, "600 K": 370, "900 K": 380}, "undoped_carriers_of_each_sign_per_cm3": {"300 K": 1.6e+21, "600 K": 1.6e+21, "900 K": 1.7e+21}, "fermi_level_above_the_conduction_band_bottom_eV": {"300 K": [0.81, 0.81, 0.82, 0.91], "600 K": [0.81, 0.81, 0.82, 0.92], "900 K": [0.82, 0.82, 0.83, 0.93]}, "conductivity_mass_in_electron_masses": {"300 K": [0.24, 0.24, 0.25, 0.26], "600 K": [0.25, 0.25, 0.25, 0.26], "900 K": [0.25, 0.25, 0.25, 0.26]}, "seebeck_mass_in_electron_masses": {"300 K": [0.57, 0.57, 0.58, 0.61], "600 K": [0.58, 0.58, 0.58, 0.61], "900 K": [0.59, 0.59, 0.59, 0.61]}, "overlap_of_these_bands_eV": 1.38}, "ground_state": {"method": "r²SCAN", "program": "our DFT code", "energy_above_hull_meV_per_atom": 0, "magnetic_order": "none"}, "repeats": [{"of": "Boltzmann transport at a constant relaxation time", "report": ["It rests on VASP's bands in r²SCAN, with spin–orbit coupling. Only the bands were repeated. Any amount by which they were moved apart is set by the first code's gaps, and is unchecked. The interpolation, the sums and what is assumed of the scattering are the same for both codes.", "The bands then have an overlap of 1.39 eV.", "At the same dopings, the Seebeck coefficients in μV/K are 6, 6, 5 and 3 at 300 K; 11, 11, 11 and 6 at 600 K; 17, 17, 16 and 9 at 900 K.", "Undoped, the coefficient is 6 at 300 K; 11 at 600 K; 17 at 900 K.", "The doped conductivities over the relaxation time, in 10¹⁸/(Ω m s), are 370, 370, 370 and 350 at 300 K; 370, 370, 370 and 350 at 600 K; 380, 380, 380 and 360 at 900 K."], "run_times": {"this_calculation": ["BoltzTraP2, band interpolation and Boltzmann transport (6 atoms, 20 bands, 624 irreducible k-points): 33 s on 4 vCPUs (AMD EPYC).", "BoltzTraP2, band interpolation and search for valleys (6 atoms, 20 bands, 624 irreducible k-points): 22 s on 4 vCPUs (AMD EPYC)."]}}], "notes_on_the_results": {"notes": ["The undoped crystal's own electrons and holes change the coefficient by 10 μV/K or more up to 10²¹ per cm³ at 300 K, up to 10²¹ at 600 K and up to 10²¹ at 900 K, and the second set's often at heavier doping and lower temperature too. Those values, of which some even have their sign reversed, hang on the overlap, and on giving electrons and holes the same relaxation time. r²SCAN can close a real gap. HSE06 gives these bands no gap.", "The bands have an overlap of 1.38 eV, against an overlap of 1.39 eV without spin–orbit coupling. A narrow gap or an overlap can change much with the method, and these results with it.", "Within 0.3 eV of their bottom, the conduction bands have minima at X (3 valleys). Valleys with a barrier of under 15 meV between them count as one.", "BoltzTraP2 interpolated the bands from 619 k-points that symmetry leaves distinct, and misses further points in and around the overlap by about 8 meV.", "If the real crystal has a gap, even HSE06 may leave it too narrow or closed, since the structure was relaxed without one, which can move the bonds that set it.", "The undoped values hang on the overlap, and the coefficient above all on the assumption that electrons and holes have the same relaxation time. At 300, 600 and 900 K the two sets disagree even in its sign, so the bands alone don't settle it.", "No doping that was calculated gives the coefficient the carriers' own sign, so they have no power factor."]}, "run_times": {"this_property": ["Our DFT code, r²SCAN+SOC single point with band energies (6 atoms, 9×9×9 k-mesh, bands at 22 k-points): 30 s on 4 vCPUs (AMD EPYC).", "Our DFT code, r²SCAN+SOC single point with band energies, 3 runs (6 atoms, 9×9×9 k-mesh): from 21 s (bands at 137 k-points) to 31 s (bands at 249 k-points) on 16 vCPUs (AMD EPYC), summing to 79 s.", "BoltzTraP2, band interpolation and Boltzmann transport (6 atoms, 20 bands, 619 irreducible k-points): 32 s on 4 vCPUs (Intel Xeon).", "BoltzTraP2, band interpolation and search for valleys (6 atoms, 20 bands, 619 irreducible k-points): 23 s on 4 vCPUs (Intel Xeon).", "Together these used 27 vCPU-minutes."]}}